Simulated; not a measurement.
{"formula": "GaAlO3", "space_group": "Pna2_1", "property": "lattice thermal conductivity", "of": {"temperature_K": 300}, "method": {"name": "the phonons' Boltzmann equation with three-phonon, four-phonon and isotope scattering, and wave-like tunnelling between branches, on forces from r²SCAN", "program": "The DFT code, phono3py 4.13 and FourPhonon 1.3, with our own scripts for the force constants", "known_error": "In our test of r²SCAN near 300 K on 44 crystals that are bonded in three dimensions, it lay typically 13% above single crystals' measured values and 50% above polycrystals', and one in ten was off by a factor of 2."}, "notes": ["Ga and Al are ordered here on sites with like surroundings, over which a real sample may mix them at random. The conductivity is the ordered model's. Scattering by disorder is left out, so the disordered alloy's may be several times lower, above all where it mixes unlike masses.", "The conductivity is a mean over directions, for the perfect lattice as it is at 0 K, whether or not that survives to this temperature.", "The force constants were fitted to the forces in 70 randomly displaced supercells, with Born charges found by perturbation theory with r²SCAN.", "The strongest bonds set the cubic forces' share, which says little of a loosely held atom.", "The carriers' medians are weighted by the heat that each mode carries, and that of the free path needn't be the product of the other two. These medians follow whichever modes still carry the heat, so more scattering can raise them.", "Branches are counted from the lowest at each wavevector.", "The phonons' mesh has 105 wavevectors, and a listed mode's share of the heat is that of all its equivalent wavevectors together. The modes nearest Γ also stand for the longer waves that the mesh misses, so their shares, and those of the lowest frequencies, depend on the mesh. The four-phonon rates are sampled at random, so the lifetime and share of a mode that is scattered mostly that way can be far off.", "Tunnelling between branches is in the conductivity, and is left out of the shares of the heat and of the medians.", "The grains' walls are taken to scatter every phonon. The values by axis within one grain have the bulk crystal's tunnelling.", "An element's sites are numbered in the order in which the structure lists them.", "Wavevectors q are in the reciprocal axes of the conventional cell.", "The remaining notes are on the crystal's structure and ground state.", "The gap in r²SCAN is typically 20 to 30% too narrow, by our tests."], "structure": {"cell": {"a": 4.94, "b": 8.513, "c": 9.063}, "sites": [["Ga", "4a", 0.1811, 0.1495, 0], ["Ga", "4a", 0.1848, 0.8421, 0.1862], ["Al", "4a", 0.1787, 0.4659, 0.2016], ["Al", "4a", 0.1888, 0.1576, 0.4093], ["O", "4a", 0.0175, 0.6793, 0.0592], ["O", "4a", 0.0301, 0.3359, 0.0597], ["O", "4a", 0.0372, 0.0126, 0.5605], ["O", "4a", 0.1491, 0.8308, 0.8223], ["O", "4a", 0.1511, 0.5073, 0.7909], ["O", "4a", 0.1685, 0.155, 0.7954]], "relaxed_in": "r²SCAN", "starting_structure": "a calculated one from the Materials Project"}, "values": {"conductivity_W_per_m_K": 2.9, "conductivity_by_axis_W_per_m_K": {"a": 3.2, "b": 3.0, "c": 2.4}, "isotopically_pure_conductivity_W_per_m_K": 2.9, "conductivity_in_100_nm_grains_W_per_m_K": 2.5, "conductivity_by_axis_within_one_100_nm_grain_W_per_m_K": {"a": 2.8, "b": 2.4, "c": 2.1}, "frequency_below_which_heat_is_carried_in_100_nm_grains_cm-1": {"50%": 81, "90%": 348}, "percent_of_heat_by_the_lowest_three_branches_in_100_nm_grains": 62, "lattice_thermal_diffusivity_mm2_per_s": 0.96, "isochoric_heat_capacity_MJ_per_m3_K": 3.0, "heat_carriers": {"median_free_path_nm": 18, "median_speed_km_per_s": 3.9, "median_lifetime_ps": 4.6, "percent_of_heat_capacity_that_carries_half_the_heat": 0.41}, "frequency_below_which_heat_is_carried_cm-1": {"50%": 75, "90%": 303}, "percent_of_heat_by_frequency_cm-1": {"0 to 50": 12, "50 to 100": 57, "100 to 150": 8, "150 to 200": 5, "200 to 250": 4, "250 to 300": 4, "300 to 350": 2, "350 to 400": 2, "400 to 450": 1, "over 450": 5}, "percent_of_heat_by_branch": {"1": 15, "2": 34, "3": 19, "4": 1, "5": 4, "6": 1, "7 to 120": 24}, "modes_that_carry_the_most_heat": [{"branch": 3, "at": "q = (0, 1/5, 0)", "equivalent_wavevectors": 2, "frequency_cm-1": 62, "speed_km_per_s": 7.6, "lifetime_ps": 15, "percent_of_heat": 11.4}, {"branch": 2, "at": "q = (1/7, 1/5, 1/3)", "equivalent_wavevectors": 8, "frequency_cm-1": 76, "speed_km_per_s": 3.8, "lifetime_ps": 6.3, "percent_of_heat": 5.7}, {"branch": 3, "at": "q = (1/7, 0, 0)", "equivalent_wavevectors": 2, "frequency_cm-1": 82, "speed_km_per_s": 7.6, "lifetime_ps": 5.2, "percent_of_heat": 5.5}, {"branch": 2, "at": "q = (0, 1/5, 1/3)", "equivalent_wavevectors": 4, "frequency_cm-1": 63, "speed_km_per_s": 4.0, "lifetime_ps": 7.9, "percent_of_heat": 4.9}, {"branch": 2, "at": "q = (1/7, 0, 1/3)", "equivalent_wavevectors": 4, "frequency_cm-1": 70, "speed_km_per_s": 4.0, "lifetime_ps": 7.6, "percent_of_heat": 4.4}, {"branch": 2, "at": "q = (1/7, 1/5, 0)", "equivalent_wavevectors": 4, "frequency_cm-1": 54, "speed_km_per_s": 4.1, "lifetime_ps": 7.8, "percent_of_heat": 4.0}, {"branch": 2, "at": "q = (0, 1/5, 0)", "equivalent_wavevectors": 2, "frequency_cm-1": 38, "speed_km_per_s": 4.8, "lifetime_ps": 12, "percent_of_heat": 3.9}, {"branch": 2, "at": "q = (1/7, 0, 0)", "equivalent_wavevectors": 2, "frequency_cm-1": 46, "speed_km_per_s": 4.7, "lifetime_ps": 8.8, "percent_of_heat": 3.5}], "heat_capacity_weighted_anharmonic_linewidth_percent_of_frequency": 2.8, "cubic_forces_at_classical_thermal_displacements_percent_of_harmonic": 13, "four_phonon_percent_of_heat_carrying_phonons_scattering": 21, "tunnelling_percent_of_conductivity": 31}, "ground_state": {"method": "r²SCAN", "program": "dft", "energy_above_hull_meV_per_atom": 30, "magnetic_order": "none"}, "notes_on_the_results": {"notes": ["The conductivity would be 27% higher without four-phonon scattering, and unchanged in the relaxation-time approximation.", "Our own correction for the longest sound waves, which phono3py's mesh samples poorly, gives 13% of the conductivity.", "Tunnelling isn't calculated again for the mean values without four-phonon scattering, with one isotope of each element and in grains, but is held at 0.90 W/(m K).", "By the fitted force constants, the lowest optical mode at Γ is 100 cm⁻¹, moving the atoms mostly along a, with 59% of its kinetic energy on Ga (37% on Ga1 and 22% on Ga2), 31% on O (10% on O1) and 11% on Al; and the lowest mode of the waves that double the cell, at q = (0, 0, 1/2), is 69 cm⁻¹, moving the atoms mostly along a, with 53% of its kinetic energy on Ga (29% on Ga1 and 24% on Ga2), 32% on O and 15% on Al.", "A separate calculation of its harmonic spectrum, by frozen waves, found no imaginary mode at its own wavevectors."]}, "run_times": {"this_property": ["Drawing of randomly displaced supercells: 7 s on 4 vCPUs (AMD EPYC).", "r²SCAN single point, 74 runs: from 12 s (200 atoms, 1 k-point) to 77 s (200 atoms, 4 k-points) on 16 vCPUs (AMD EPYC), summing to 33 min.", "r²SCAN DFPT permittivity and Born charges with their ground state (40 atoms, 24 k-points, further k-points of its own for the field's response): 35 s on 16 vCPUs (AMD EPYC).", "phono3py and FourPhonon, phonon Boltzmann transport with three-phonon scattering and randomly sampled four-phonon processes, after a fit of force constants to given forces (40 atoms, 105 three-phonon q-points): 14 min on 16 vCPUs (Intel Xeon).", "Together these used 13 vCPU-hours."]}}